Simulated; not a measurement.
{"material": "amorphous Si₇₆Zr₂₄ oxide", "nominal_atomic_percent": {"O": 66.67, "Si": 25.33, "Zr": 8.0}, "how_its_cells_were_made": "The learned potential PET-MAD-S 1.6 cooled 6 melts of about 100 atoms (starting temperature 4200 to 4500 K) at 91 to 99 K/ps, with its pressure corrected to DFT's, to 45% of their starting temperature, and then to 300 K in a few ps. VASP, in r²SCAN+rVV10 without spin, then relaxed each glass's atoms and volume at 0 K. Springs kept the hot anions from pairing. So fast a quench leaves more disorder than a real glass has, and the composition may really crystallise or unmix.", "cell": "Number 2 of 6. One cell's values scatter about the glass's.", "atoms_in_the_cell": {"O": 66, "Si": 25, "Zr": 8}, "structure": {"method": "A learned potential's quench, last relaxed in r²SCAN+rVV10 by our DFT code.", "cubic_cell_side_angstrom": 11.257, "positions_angstrom": {"O": [[7.67, 10.27, 10.88], [1.32, 2.94, 3.14], [4.95, 8.99, 7.74], [5.8, 5.74, 3.23], [9.29, 5.07, 10.17], [5.23, 4.13, 7.59], [1.35, 1.26, 8.35], [1.93, 6.41, 10.82], [7.63, 3.82, 3.36], [7.39, 9.26, 3.55], [10.73, 7.72, 8.39], [5.38, 0.77, 3.21], [10.35, 1.04, 7.16], [2.77, 0.89, 4.3], [5.59, 3.54, 10.11], [9.25, 10.75, 2.8], [1.11, 5.61, 8.46], [3.31, 8.22, 1.31], [7.94, 5.74, 1.56], [9.89, 0.45, 0.09], [0.86, 7.18, 6.29], [0.28, 5.04, 4.76], [7.65, 3.0, 7.87], [1.05, 9.9, 8.54], [0.39, 0.13, 2.06], [9.87, 9.94, 9.44], [8.61, 8.59, 1.41], [5.91, 3.97, 1.4], [10.35, 9.78, 6.75], [4.86, 8.84, 3.29], [9.9, 8.26, 3.67], [3.23, 10.96, 9.2], [10.61, 4.57, 2.25], [3.47, 4.93, 9.31], [10.96, 0.08, 4.7], [8.88, 5.87, 4.39], [10.99, 6.95, 1.37], [1.17, 0.21, 10.81], [5.96, 8.62, 0.85], [7.38, 9.91, 7.52], [5.73, 0.61, 8.51], [8.47, 0.24, 5.75], [3.32, 1.75, 1.86], [3.73, 2.3, 8.72], [6.07, 2.02, 6.16], [7.81, 2.78, 11.22], [0.49, 3.19, 6.67], [2.7, 8.75, 5.67], [5.69, 10.32, 5.42], [3.17, 6.23, 5.14], [10.63, 2.77, 9.09], [9.41, 3.52, 5.43], [2.85, 5.41, 2.25], [6.3, 8.06, 5.63], [7.94, 7.61, 10.53], [2.83, 7.51, 8.59], [3.84, 3.1, 4.12], [7.0, 4.53, 5.76], [5.58, 1.49, 0.58], [1.31, 7.35, 3.65], [4.31, 10.6, 1.3], [10.27, 5.39, 7.04], [10.15, 2.0, 3.03], [0.19, 2.44, 0.81], [8.48, 0.92, 9.22], [3.73, 0.26, 6.84]], "Si": [[1.62, 0.02, 9.3], [0.09, 2.13, 7.81], [2.7, 2.17, 3.31], [6.86, 4.86, 2.37], [8.95, 11.02, 10.24], [6.17, 9.24, 6.76], [0.11, 0.83, 0.61], [4.62, 9.06, 1.66], [0.11, 6.47, 7.54], [10.49, 0.43, 3.19], [11.16, 3.08, 2.31], [4.47, 3.73, 8.97], [4.68, 0.84, 1.75], [8.26, 4.44, 4.72], [7.45, 8.79, 0.24], [2.01, 7.36, 5.13], [10.73, 9.32, 8.25], [6.23, 2.91, 0.21], [2.38, 6.13, 9.32], [8.86, 9.19, 2.92], [6.48, 3.47, 6.83], [6.05, 9.04, 4.33], [10.02, 11.2, 6.01], [10.77, 4.27, 5.92], [4.17, 0.79, 8.31]], "Zr": [[8.8, 3.28, 9.58], [10.6, 6.34, 3.46], [9.25, 6.45, 0.29], [7.46, 0.7, 7.47], [4.0, 5.11, 3.75], [4.61, 0.94, 5.04], [3.04, 9.15, 7.56], [1.85, 6.91, 1.46]]}}, "density": {"method": "The volume that VASP's r²SCAN+rVV10 gave after the learned potential's quench.", "known_error": "It was 4% from the measured density (root mean square) in 45 oxide glasses and dense films.", "g_per_cm3": 2.9}, "thermal_conductivity": {"method": "Calculated by the harmonic theory of Allen and Feldman, in r²SCAN+rVV10 without spin, by our plane-wave PAW DFT code. That relaxed the cell's atoms again at its volume, to 0.003 eV/Å, and found its force constants by perturbation theory, at 500 eV and Γ. They were interpolated to 4×4×4 wavevectors, with the long-ranged forces of the Born charges. A mode's diffusivity sums its couplings to the others by the heat flux, and we gave that sum's delta function a Gaussian's standard deviation of 1.4 meV, which is four spacings of the lower half of the modes. The modes have Bose–Einstein statistics, and the structure is frozen at every temperature. Anharmonicity, the long free paths of sound waves, any electrons' heat and a film's interfaces are left out.", "known_error": "It usually reads low, and it failed its check on films. For about 55 bulk oxide glasses at room temperature, it gave a median 0.8 of the measured value, and 0.65 to 1.1 for eight in ten. About a quarter of those were measured as diffusivities, which we multiplied by our own heat capacities. For 19 oxide and nitride films the median was 0.8 too, but that range was 0.5 to 1.6, and it predicted the changes between one laboratory's films no better than assuming none. In–Zn and In–Ga–Zn oxides read 0.45 to 0.75, and no oxide of Hf or Zr could be checked. Other temperatures are nearly unchecked, and the cold values can be much lower still, as Si₃N₄'s was at 100 K.", "cautions": ["Some of these results are doubtful; see the notes after them."], "at_300_k_w_per_m_k": 0.708, "along_x_y_and_z_at_300_k_w_per_m_k": [0.693, 0.685, 0.745], "by_temperature_w_per_m_k": {"100 K": 0.376, "150 K": 0.505, "200 K": 0.594, "250 K": 0.659, "300 K": 0.708, "400 K": 0.777, "500 K": 0.821, "600 K": 0.85}, "notes_on_the_results": {"cautions": ["In this cell, some interpolated modes away from Γ are imaginary, and are left out."]}}, "dielectric_response": {"method": "Perturbation theory in r²SCAN+rVV10 by our DFT code, on a shifted 2×2×2 mesh, with the ions' part from the harmonic modes at Γ. One soft mode can dominate that part in a cell.", "known_error": "These weren't themselves checked against measurements. In 356 oxide cells both constants were a median 2% above those of a method in VASP, whose static constant erred by about 25% against measured oxides. That one was 1.6 to 1.8 times too high for five of nine films with much La or Zr, and only 0.4 to 0.6 of the four highest measured constants, those of Nb₂O₅, SrTa₂O₆, LaLuO₃ and a bismuth borate.", "electronic_dielectric_constant": 2.6, "static_dielectric_constant": 6.19, "mean_born_charges_e": {"O": -1.8, "Si": 3.33, "Zr": 4.42}}, "run_times": ["r²SCAN+rVV10 relaxation, perturbation theory with a field and Allen–Feldman sums in our DFT code (99 atoms): 618 s on 16 vCPUs (AMD EPYC)."]}